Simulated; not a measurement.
{"formula": "HfZrAu2Ge4", "space_group": "P4mm", "property": "electric field gradients and quadrupole couplings", "method": {"name": "r²SCAN", "program": "dft", "known_error": "These runs use's own PAW data, which differ from the ground state's."}, "notes": ["The gradients are for atoms at rest. Vzz is the tensor's principal value of largest size. A coupling is the size of eQVzz/h, for the isotope's tabulated quadrupole moment Q (Stone, IAEA, INDC(NDS)-0833, 2021). A site's number counts its element's sites in the structure's order.", "Spin–orbit coupling is left out, which can move the gradients at and beside Hf and Au. In our tests it moved some heavy elements' by next to nothing, and Bi's in Bi₂Se₃ by over half."], "caution": "Some of these results are doubtful; see the notes after them.", "values": {"sites": {"Hf": {"Vzz_1e21_V_per_m2": -0.96, "asymmetry": 0.0, "isotope": "177Hf", "quadrupole_coupling_size_MHz": 78.2, "highest_NQR_line_MHz": 16.8}, "Zr": {"Vzz_1e21_V_per_m2": 0.45, "asymmetry": 0.0, "isotope": "91Zr", "quadrupole_coupling_size_MHz": 1.9, "highest_NQR_line_MHz": 0.571}, "Au": {"Vzz_1e21_V_per_m2": 6.74, "asymmetry": 0.01, "Vzz_axis": "along c", "isotope": "197Au", "quadrupole_coupling_size_MHz": 89.2, "highest_NQR_line_MHz": 44.6}, "Ge1": {"Vzz_1e21_V_per_m2": 16.2, "asymmetry": 0.0, "isotope": "73Ge", "quadrupole_coupling_size_MHz": 76.7, "highest_NQR_line_MHz": 12.8}, "Ge2": {"Vzz_1e21_V_per_m2": 16.9, "asymmetry": 0.0, "isotope": "73Ge", "quadrupole_coupling_size_MHz": 79.9, "highest_NQR_line_MHz": 13.3}, "Ge3": {"Vzz_1e21_V_per_m2": -11.0, "asymmetry": 0.04, "isotope": "73Ge", "quadrupole_coupling_size_MHz": 52.0, "highest_NQR_line_MHz": 8.67}}}, "structure": {"cell": {"a": 3.903, "c": 9.441}, "sites": [["Hf", "1a", 0, 0, 0], ["Zr", "1b", 0.5, 0.5, 0.4552], ["Au", "2c", 0.5, 0, 0.7298], ["Ge", "1a", 0, 0, 0.5228], ["Ge", "1b", 0.5, 0.5, 0.9369], ["Ge", "2c", 0.5, 0, 0.2262]], "relaxed_in": "r²SCAN", "starting_structure": "a calculated one from the Open Quantum Materials Database"}, "ground_state": {"method": "r²SCAN", "program": "dft", "energy_above_hull_meV_per_atom": 90, "magnetic_order": "none"}, "notes_on_the_results": {"notes": ["By Löwdin's projections in the DFT code, Au's d orbitals hold 9.64 electrons, and dxy + dx²−y² − (dxz + dyz)/2 − dz² is +0.04, with z along the axis of Vzz. These counts move charge from anions to cations, so they compare only between sites with like neighbours, and to about 0.03 electron. A positive imbalance makes Vzz more positive, but uneven p orbitals, which aren't counted, often outweigh it.", "The gradient at Au is less sure than the known error says. Those of linear gold(I) were 11 to 38% too small, and those of square-planar gold(III) up to 1.9 mm/s off, most of all where the measured one is near zero.", "At Hf, Zr, Ge1, Ge2 and Ge3, a coarser mesh of k-points may change the gradient by up to a quarter, or by 0.04 × 10²¹ V/m² where it is small."]}, "run_times": {"this_property": ["r²SCAN single point with electric field gradients (8 atoms, 2,700 k-points): 42 s on 4 vCPUs (AMD EPYC).", "r²SCAN single point with electric field gradients on a coarser k-mesh as a check (8 atoms, 1,280 k-points): 2.1 min on 4 vCPUs (Intel Xeon).", "r²SCAN single point (8 atoms, 600 k-points): 57 s on 4 vCPUs (Intel Xeon).", "Together these used 15 vCPU-minutes."]}}